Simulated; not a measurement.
{"formula": "Fe2Zn", "space_group": "I4_1/amd", "property": "plasma frequency and Fermi velocity", "method": {"name": "r²SCAN", "program": "The DFT code and BoltzTraP2 26.3.1", "known_error": "In our tests on 28 metals, its plasma frequencies missed the measured ones by 13% in the median and were mostly too high, most of all in the magnets Fe and FeSn, at 1.7 and 2.6 times the measured."}, "notes": ["BoltzTraP2 interpolated the bands from 335 irreducible k-points. The sums over the Fermi surface are at 300 K, without spin–orbit coupling. The plasma frequency is Drude's, unscreened. All electrons are taken to have one mean free path λ, which isn't calculated. Correlations that make electrons heavier are left out.", "These are the figures of the magnetic order that is given, and can change much with that order.", "The remaining notes are on the crystal's structure and ground state.", "r²SCAN puts the magnetic metals Cr, Fe and Co too low in energy beside many of their compounds, so one that has been made can seem unstable, most of all where that element is among its competing phases.", "r²SCAN can give a metal moments that are too large, or that the real one lacks, and can choose the wrong order."], "structure": {"origin_choice": 2, "cell": {"a": 3.636, "c": 22.26}, "sites": [["Fe", "8e", 0, 0.25, 0.1236], ["Fe", "8e", 0, 0.25, 0.793], ["Zn", "8e", 0, 0.25, 0.292]], "relaxed_in": "r²SCAN", "starting_structure": "a calculated one from the Alexandria database"}, "values": {"plasma_frequency_eV": 4.71, "rms_fermi_velocity_1e5_m_per_s": 5.03, "resistivity_times_mean_free_path_1e-16_ohm_m2": 13.4, "lowest_plasma_frequency_eV": 4.18, "highest_plasma_frequency_eV": 4.95, "resistivity_times_mean_free_path_along_best_axis_1e-16_ohm_m2": 12.5, "resistivity_times_mean_free_path_along_worst_axis_1e-16_ohm_m2": 15.7, "spin_polarisation_of_current_percent": 62}, "ground_state": {"method": "r²SCAN", "program": "dft", "energy_above_hull_meV_per_atom": 22, "magnetic_order": "ferromagnetic"}, "notes_on_the_results": {"notes": ["The plasma frequency is 4.95 eV in the ab plane and 4.18 along c, with a root mean square of 4.71.", "The resistivity times λ is 12.5 × 10⁻¹⁶ Ω m² in the ab plane and 15.7 along c, with a harmonic mean of 13.4.", "The mean plasma frequency is 4.24 eV for the majority spin and 2.04 eV for the minority spin, which add in squares. In these sums the two spins have 0.13 and 0.28 states per eV and atom, with root-mean-square velocities of 7.98 and 2.65 × 10⁵ m/s. With one relaxation time, the current's spin polarisation is 62%, in favour of the majority spin."]}, "run_times": {"this_property": ["r²SCAN single point with band energies, 5 runs (12 atoms, 675 k-points, spin-polarised): from 25 s (bands at 72 k-points) to 70 s (bands at 335 k-points) on 16 vCPUs (Intel Xeon), summing to 3.7 min.", "BoltzTraP2, band interpolation and Boltzmann transport, 3 runs (12 atoms, 20 bands): from 27 s (335 irreducible k-points) to 43 s (72 irreducible k-points) on 4 vCPUs (AMD EPYC), summing to 98 s.", "Together these used 65 vCPU-minutes."]}}